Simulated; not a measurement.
{"formula": "PdAsSe", "space_group": "Pca2_1", "property": "relaxed structure and formation energy", "method": {"name": "r²SCAN", "program": "dft", "known_error": "On compounds other than oxides and halides in our tests, it missed measured formation enthalpies by 0.06 eV per atom and volumes by 1.6% on average. Its competing phases and elements may have used any of our builds. Put on one zero, their energies agreed within 0.13 meV per atom in nine of ten, but about one magnetic run in fifty ended in another state."}, "notes": ["A learned potential took the relaxation's first steps, and DFT finished it. No distortion of lower symmetry was looked for, except any that an order of spins or orbitals brings, so the crystal may be unstable against one.", "The hull is built from a list of measured and predicted phases of these elements, in the same method. Most of those were relaxed by a learned potential and then loosely by DFT, which in a few left the potential's cell as it was.", "In our tests the cohesive energies of 22 transition metals missed by 0.4 eV per atom on average, and a compound carries its elements' errors in proportion.", "The states at the Fermi level are averaged over about 0.1 eV."], "values": {"formation_energy_eV_per_atom": -0.379, "energy_above_hull_meV_per_atom": 0, "cohesive_energy_eV_per_atom": 3.55, "band_gap_eV": 0.0, "states_at_fermi_level_per_eV_per_atom": 0.55, "unenhanced_sommerfeld_coefficient_mJ_per_K2_per_mol_of_atoms": 1.29, "density_g_per_cm3": 7.46, "volume_Å3_per_atom": 19.32, "magnetic_order": "none", "dimensions_of_bonding": 3, "is_polar": true, "nearest_neighbours_Å": {"As–Se": 2.43, "Pd–As": 2.51}, "neighbours": {"Pd": "3 As (1 at 2.51 and 2 at 2.52 Å) and 3 Se (1 at 2.61 and 2 at 2.62 Å) [PdAs₃Se₃ octahedron, angles 84 to 96°]", "As": "1 Se at 2.43 Å and 3 Pd (1 at 2.51 and 2 at 2.52 Å)", "Se": "1 As at 2.43 Å and 3 Pd (1 at 2.61 and 2 at 2.62 Å)"}, "lowest_mixture_of_other_formulas": [{"formula": "PdAs2", "space_group": "Pa-3", "share_of_atoms": 0.5, "formation_energy_eV_per_atom": -0.345, "structure_is_from": "the Materials Project"}, {"formula": "PdSe2", "space_group": "Pbca", "share_of_atoms": 0.5, "formation_energy_eV_per_atom": -0.325, "structure_is_from": "the Materials Project"}], "energy_above_that_mixture_meV_per_atom": -44}, "measured": ["Measured on PdAsSe (kalungaite, Pa-3): density 7.59 g/cm³ (calculated from X-ray cell, natural mineral).", "Measured on AsPdSe (P213): volume 18.87 Å³/atom (diffraction)."], "structure": {"cell": {"a": 6.137, "b": 6.164, "c": 6.128}, "sites": [["Pd", "4a", 0.0064, 0.2407, 0], ["As", "4a", 0.1157, 0.1303, 0.3813], ["Se", "4a", 0.1114, 0.6391, 0.1083]], "relaxed_in": "r²SCAN", "before_relaxation": {"source": "a calculated one from the Alexandria database", "space_group": "Pca2_1", "cell": {"a": 6.184, "b": 6.203, "c": 6.172}, "sites": [["Pd", "4a", 0.0053, 0.242, 0], ["As", "4a", 0.1168, 0.1297, 0.3803], ["Se", "4a", 0.112, 0.6388, 0.11]]}}, "notes_on_the_results": {"notes": ["Through its 3 Se, Pd shares corners with 6 Pd (Pd–Se–Pd 114 to 115°). That count leaves out As.", "The formation energy is relative to fcc Pd (ferromagnetic in r²SCAN, unlike the real metal; the moments lower that metal by about 10 meV per Pd atom), black As (not its usual form) and trigonal Se.", "Another structure of this formula, a measured one (COD 9012263) in space group P2_13, lies 4 meV per atom below the crystal, which counts as a tie, and has nearly the same volume.", "No lower state came from starting with parallel or opposed spins."]}, "run_times": {"relaxation_and_ground_state": ["The learned potential PET-MAD, first guess at the structure, which DFT may not use (12 atoms): 11 s on 4 vCPUs (AMD EPYC).", "r²SCAN single point, 5 runs (12 atoms): from 22 s (128 k-points, light settings) to 64 s (128 k-points, spin-polarised, light settings) on 4 vCPUs (Intel Xeon), summing to 3.8 min.", "r²SCAN single point, 6 runs: from 18 s (12 atoms, 128 k-points, spin-polarised, light settings) to 38 s (24 atoms, 64 k-points, spin-polarised, light settings) on 16 vCPUs (Intel Xeon), summing to 2.5 min.", "r²SCAN relaxation (12 atoms, 200 k-points, 5 steps): 25 s on 16 vCPUs (Intel Xeon).", "r²SCAN single point with band energies (12 atoms, 200 k-points, bands at 184 k-points): 25 s on 16 vCPUs (Intel Xeon).", "Together these used 70 vCPU-minutes."]}}